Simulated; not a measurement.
{"fragment": "Al(CH3CH(CH2)CH3)3Cl", "formula": "AlC12H27Cl", "abbreviations": {"CH3CH(CH2)CH3": "isobutyl, C4H9"}, "face": "Al₃Sc(111)", "about": "Part of a network of reactions for the thermal atomic layer deposition of Al3Sc on itself. The slab was cut from the crystal at rev-vdW-DF2's lattice (a = 4.094 Å), and is 7.3 Å thick, with its lowest 50% of atoms held and Al and Sc outermost. In rev-vdW-DF2 it had the lowest surface energy of 9 endings of 5 low-index faces that aren't polar, each in its smallest cell, at chemical potentials midway between those of the film's equilibria with its two neighbouring solids. In rev-vdW-DF2's tests of this slab with Cl, CO and an adatom, a finer k-mesh than the energies' moved an energy of adsorption by up to 0.03 eV (2.3%), a wider cell (where the site was the same) by 0.04 eV (2.8%), and more held layers by 0.11 eV (7.6%), where the percentages are of those energies' mean size.", "method": "Plane-wave PAW DFT. rev-vdW-DF2 made the structures and vibrations, from starts that learned potentials proposed, and r²SCAN+rVV10, optB88-vdW and RPBE are single points on those structures. optB88-vdW is close kin to rev-vdW-DF2, so their agreement shows little, and RPBE has no dispersion, so it binds large fragments too weakly. A star marks what is adsorbed. Each fragment is alone in its cell on a clean face, where a film that grows is crowded and rough. Energies are electronic, with no zero-point energy unless they say so. The slab is Al84Sc28, with its lowest 56 atoms held, in a cell of 2.03 nm² by 27.5 Å, with a dipole correction. Its k-mesh is 2×2 shifted for structures and 2×2 shifted for energies, which are extrapolated from a Gaussian smearing of 0.2 eV. Each energy had a search for lower electronic states. rev-vdW-DF2's also tested for a magnet, and the other methods have spin only where it found one. Free molecules and solids were relaxed in rev-vdW-DF2 too, in cells and meshes of their own, and each method has one cutoff for them and the slab. Atoms count as bonded within 1.22 times the sum of their covalent radii plus 0.1 Å, and hollows of different stacking aren't told apart. Wavenumbers are with the slab held still, so by the reduced mass the stretch of a bond to one of its atoms is too low, by up to about half where that atom is much the lighter.", "search": "The learned potential PET-MAD relaxed 112 starts, which were made by docking it at random sites. It then tried 96 changes to the lowest. Another learned potential relaxed 144 more starts. DFT relaxed 4 of the proposed structures.", "known_errors": ["Against 9 binding energies of H, O and small molecules on Ru, Rh and Ir, derived from measurements, the mean absolute error was 0.33 eV (29% of the mean size) in rev-vdW-DF2, 0.49 (43%) in r²SCAN+rVV10, 0.33 (29%) in optB88-vdW and 0.29 (25%) in RPBE. In rev-vdW-DF2, all of them were too strong. RPBE's error is mostly that of NH₃ and two alkanes, which it binds too weakly or not at all. In rev-vdW-DF2, 7 differences between them of over 0.2 eV (0.61 on average) were 25% off, and 100% had the right sign. So rev-vdW-DF2 missed our pass mark (0.2 eV and 25%, with differences under 50% off and 85% right in sign). Trends between faces are barely tested. No measured case had a halogen, a precursor or a large ligand, or was on Mo or a compound.", "In all 26 whole reactions that were checked against tabulated enthalpies (of metal halides, carbonyls and RuO₄), all four methods put the way from the gaseous precursor to the film too far uphill, by a mean 1.6 to 1.9 eV a molecule (47% to 57% of the mean size). Their spread doesn't show this error, and how it's shared among the steps is unknown.", "A random 75 early fragments were searched again, about three times as hard and from another seed. In rev-vdW-DF2 that found a state over 0.1 eV lower (3% of a mean formation energy) in 6 of them, by at most 0.8 eV. The larger ones among them had had about 50 to 65 starts on PET-MAD, where later ones have 112."], "first_starts_that_became_something_else_on_PET-MAD": {"Al(CH3CH(CH2)CH3)3* + Cl*": 29, "Al(CH3CH(CH2)CH3)2Cl* + CH3CH(CH2)CH3*": 4}, "formation_energy_eV": {"reaction": "Al(solid) + 12 CH4(g) + HCl(g) → Al(CH3CH(CH2)CH3)3Cl* + 11 H2(g)", "rev-vdW-DF2": 4.91, "r²SCAN+rVV10": 5.83, "optB88-vdW": 4.38, "RPBE": 8.86, "range": "4.48 eV, 75% of their mean size (1.45 eV without RPBE)", "signs": "agree"}, "in_rev-vdW-DF2": {"bonded": "Cl to 1 Sc", "bonds_to_the_slab_Å": {"Cl41–Sc(s)": [2.46]}, "own_bonds_Å": {"Al1–C2": 2.0, "C2–C5": 1.54, "C5–C7": 1.53, "C5–C11": 1.53, "Al1–C15": 2.0, "C15–C18": 1.54, "C18–C20": 1.53, "C18–C24": 1.53, "Al1–C28": 2.01, "C28–C31": 1.53, "C31–C33": 1.54, "C31–C37": 1.53, "Al1–Cl41": 2.46}, "bader_charge_e": -0.89, "bader_charges_e": {"Al1": 2.26, "C2": -0.64, "C5": 0.08, "C7": 0.0, "C11": 0.02, "C15": -0.65, "C18": 0.1, "C20": 0.02, "C24": 0.02, "C28": -0.63, "C31": 0.09, "C33": -0.03, "C37": 0.02, "Cl41": -0.78}, "work_function_eV": {"clean": 4.43, "with_it": 4.6}, "d_band_centre_of_the_bonded_atoms_when_clean_eV": 1.96, "largest_move_of_a_slab_atom_Å": 0.22, "wavenumbers_cm-1": "30 30 38 41 44 55 64 77 86 96 100 104 112 116 129 143 157 174 211 234 244 248 258 266 275 286 299 318 336 347 370 376 386 410 428 475 546 587 592 645 650 687 790 799 803 885 897 908 917 922 924 932 939 949 986 990 997 1006 1013 1050 1101 1139 1152 1158 1163 1170 1177 1179 1188 1278 1290 1300 1300 1302 1307 1318 1320 1341 1351 1355 1360 1373 1387 1391 1412 1415 1427 1428 1434 1437 1438 1443 1446 1447 1452 1460 2761 2806 2807 2838 2854 2858 2877 2881 2897 2900 2910 2911 2914 2915 2920 2925 2948 2963 2970 2976 2983 2985 2990 2991 2992 3001 3002", "poses_and_their_eV_above_it_on_the_structures_mesh": [["Cl to 1 Sc", 0.0], ["Cl to 1 Al and 1 Sc", 0.0], ["Cl to 1 Al and 1 Sc", 0.03], ["Cl to 1 Sc", 0.07]], "structure_Å": "Al1 0.00 0.00 4.16; C2 -1.16 1.55 4.65; H3 -2.07 1.09 5.08; H4 -0.70 2.11 5.49; C5 -1.59 2.56 3.56; H6 -1.84 1.99 2.64; C7 -0.48 3.54 3.21; H8 0.43 3.04 2.84; H9 -0.83 4.26 2.43; H10 -0.19 4.15 4.08; C11 -2.86 3.33 3.96; H12 -2.68 3.92 4.88; H13 -3.17 4.03 3.16; H14 -3.69 2.64 4.16; C15 0.06 -1.45 5.53; H16 0.49 -0.97 6.43; H17 -1.00 -1.64 5.79; C18 0.77 -2.80 5.32; H19 0.61 -3.41 6.23; C20 0.19 -3.60 4.15; H21 -0.90 -3.71 4.23; H22 0.63 -4.61 4.10; H23 0.40 -3.10 3.19; C24 2.29 -2.66 5.15; H25 2.73 -2.07 5.96; H26 2.52 -2.15 4.19; H27 2.78 -3.64 5.13; C28 1.65 0.32 3.05; H29 1.39 1.08 2.27; H30 1.82 -0.64 2.51; C31 2.94 0.74 3.76; H32 3.12 0.04 4.59; C33 4.17 0.65 2.85; H34 5.12 0.84 3.38; H35 4.09 1.45 2.07; H36 4.25 -0.35 2.38; C37 2.84 2.15 4.35; H38 1.99 2.25 5.04; H39 3.76 2.42 4.89; H40 2.70 2.90 3.54; Cl41 -1.49 -0.98 2.46; Sc(s) -1.23 -1.29 0.04"}, "run_times": ["a search for a fragment's poses with the learned potential PET-MAD (153 atoms): 2,123 s on 16 vCPUs (Intel Xeon).", "relaxations with a learned potential, and not DFT (153 atoms): 43 s on one shared H100.", "rev-vdW-DF2 relaxation of a slab, 5 runs (112 to 153 atoms): 53 to 297 s each on 16 vCPUs (AMD EPYC).", "rev-vdW-DF2 single point on a slab, with a search for lower electronic states, 4 runs (112 to 153 atoms): 47 to 405 s each on 16 vCPUs (AMD EPYC, Intel Xeon).", "r²SCAN+rVV10 single point on a slab, with a search for lower electronic states, 2 runs (112 to 153 atoms): 153 to 192 s each on 16 vCPUs (AMD EPYC).", "optB88-vdW single point on a slab, with a search for lower electronic states, 2 runs (112 to 153 atoms): 37 to 114 s each on 16 vCPUs (AMD EPYC, Intel Xeon).", "RPBE single point on a slab, with a search for lower electronic states, 2 runs (112 to 153 atoms): 35 to 37 s each on 16 vCPUs (AMD EPYC).", "rev-vdW-DF2 force constants of an adsorbate by finite differences in the DFT code, 7 runs (153 atoms): 856 to 4,254 s each on 16 vCPUs (AMD EPYC, Intel Xeon)."]}